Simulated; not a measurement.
{"formula": "Fe4As3", "space_group": "C2/m", "property": "Bader charges", "method": {"name": "r²SCAN, with Bader's analysis of the density", "program": "our DFT code", "known_error": "In our tests on over 100 crystals, our DFT code's and VASP's mean charges of an element differed by 0.01 e in the median, and by about 0.3 e at most, in perchlorates, where our DFT code's match a calculation with all the electrons."}, "notes": ["Sites are numbered by element in the order of the structure's list, and are given only where an element's atoms differ by 0.05 e or more.", "A Bader charge is not an oxidation state: in a salt it's usually smaller, and in an alloy it also counts how the atoms share the space.", "Our own script averages the atoms' charges, and gives any maximum of the density on a bond between two like atoms of a non-metal or metalloid to those atoms.", "Electrons between the atoms, as in an electride, count as an atom's unless the density has a maximum there.", "The remaining notes are on the crystal's structure and ground state.", "r²SCAN puts the magnetic metals Cr, Fe and Co too low in energy beside many of their compounds, so one that has been made can seem unstable, most of all where that element is among its competing phases.", "r²SCAN can give a metal moments that are too large, or that the real one lacks, and can choose the wrong order."], "structure": {"cell": {"a": 12.184, "b": 3.545, "c": 9.808, "beta": 106.98}, "sites": [["Fe", "2a", 0, 0, 0], ["Fe", "2c", 0, 0, 0.5], ["Fe", "4i", 0.2113, 0, 0.149], ["Fe", "4i", 0.3678, 0, 0.5517], ["Fe", "4i", 0.4235, 0, 0.2942], ["As", "4i", 0.0557, 0, 0.2637], ["As", "4i", 0.2057, 0, 0.6574], ["As", "4i", 0.3658, 0, 0.0306]], "relaxed_in": "r²SCAN", "starting_structure": "a guess, made by putting other elements into another crystal's structure, and relaxing or resizing it with learned potentials"}, "values": {"mean_charges_e": {"Fe": 0.47, "As": -0.63}, "charges_of_unlike_sites_e": {"Fe1": 0.52, "Fe2": 0.34, "Fe3": 0.55, "Fe4": 0.49, "Fe5": 0.41, "As1": -0.6, "As2": -0.75, "As3": -0.54}, "mean_basin_volumes_Å3": {"Fe": 11.1, "As": 19.0}}, "ground_state": {"method": "r²SCAN", "program": "our DFT code", "energy_above_hull_meV_per_atom": 64, "magnetic_order": "antiferromagnetic"}, "run_times": {"this_property": ["Our DFT code, r²SCAN single point with Bader charges (28 atoms, 216 k-points, spin-polarised): 7.5 min on 16 vCPUs (Intel Xeon)."]}}